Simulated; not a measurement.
{"formula": "GeAs", "space_group": "C2/m", "property": "band gap under pressure", "method": {"name": "r²SCAN+rVV10, from cells of slightly less and more volume with the shape and atoms relaxed, at 0 K", "program": "dft", "known_error": "In our tests of r²SCAN on nine mostly stiff crystals without moments, the gap's dE/d ln V was on average 1.0 eV from the measured one and its dE/dP 7 meV per GPa, though a soft crystal's error per GPa can be many times that."}, "notes": ["Its molecules, chains or layers are only weakly bound to one another, so the modulus, and any slope per GPa, is rough."], "caution": "Some of these results are doubtful; see the notes after them.", "values": {"gap_slope_with_pressure_meV_per_GPa": null, "gap_slope_with_log_volume_eV": null, "least_direct_gap_slope_with_log_volume_eV": null, "hydrostatic_bulk_modulus_GPa": 23.4}, "structure": {"cell": {"a": 15.964, "b": 3.783, "c": 9.617, "beta": 102.86}, "sites": [["Ge", "4i", 0.0678, 0, 0.0901], ["Ge", "4i", 0.2576, 0, 0.7117], ["Ge", "4i", 0.3713, 0, 0.578], ["As", "4i", 0.034, 0, 0.3301], ["As", "4i", 0.3426, 0, 0.3171], ["As", "4i", 0.3433, 0, 0.9561]], "relaxed_in": "r²SCAN+rVV10", "starting_structure": "a calculated one from the Materials Project"}, "ground_state": {"method": "r²SCAN+rVV10", "program": "dft", "energy_above_hull_meV_per_atom": 0, "band_gap_eV": 0.65, "magnetic_order": "none"}, "notes_on_the_results": {"notes": ["With 2% less and more volume (steps of 0.02 in ln V), and the shape and atoms relaxed, the pressure changes by +0.52 and −0.42 GPa, which is a bulk modulus of 23.4 GPa. Each 1% of volume changes a by 0.72%, b by 0.03% and c by 0.45%, and the angles too.", "The r²SCAN+rVV10 gap changes by −68 meV when squeezed and by +82 meV when stretched. Those make no single slope. The squeezed side alone gives a dE/d ln V of 3.40 eV and the stretched side 4.09, and neither counts as a result.", "The least direct gap changes by −65 meV when squeezed and by +79 meV when stretched. Those make no single slope. The squeezed side alone gives a dE/d ln V of 3.24 eV and the stretched side 3.97, and neither counts as a result.", "The remaining notes are on the crystal's structure and ground state.", "At its size, the gap in r²SCAN+rVV10 is typically 20 to 40% too narrow, by our tests, and can be under half the real one."]}, "run_times": {"this_property": ["r²SCAN+rVV10 relaxation in a fixed cell, 9 runs (12 atoms, 144 k-points): from 12 s (3 steps) to 23 s (4 steps) on 16 vCPUs (AMD EPYC), summing to 2.5 min.", "r²SCAN+rVV10 single point with band energies, 3 runs (12 atoms, 96 k-points): from 9 s (bands at 62 k-points) to 10 s (bands at 38 k-points) on 16 vCPUs (AMD EPYC), summing to 29 s.", "Together these used 49 vCPU-minutes."]}}